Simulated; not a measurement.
{"formula": "DyPd2Ga", "space_group": "Pnma", "property": "surface energy and work function", "of": {"face": "(1 0 0)", "termination": "Dy, with Ga at 0.64 Å beneath it as cut"}, "method": {"name": "r²SCAN on a slab", "program": "our DFT code", "known_error": "In our r²SCAN tests, work functions were 0.2 eV too low on average and up to 0.7 (37 faces of 16 crystals), and five elements' mean surface energies within 21% of measurement; compounds' are untested."}, "notes": ["The surface stress is rough: in our test on one face of a metal, it went from 0.8 to 1.9 N/m with the mesh and the thickness.", "The cut breaks 20.2 Dy–Pd (3.03 to 3.18 Å), 10.1 Dy–Ga (2.97 to 2.99 Å), 10.1 Pd–Ga (2.62 Å) and 5.1 Pd–Pd (2.94 Å) bonds per nm², for the two new faces together.", "The slab is bare and stoichiometric. A learned potential (PET-OMat) chose its cut and starting positions, from which r²SCAN relaxed it. A reconstruction may have been missed, and no other thickness was tried.", "The remaining notes are on the crystal's structure and ground state.", "Dy is calculated as trivalent, with its 4f electrons held in the core, so their moment and levels are left out. Its PAW file is pslibrary's, regenerated with an added f projector that was set by agreement with VASP."], "values": {"surface_energy_J_per_m2": 1.43, "work_function_eV": 2.93, "tensile_surface_stress_averaged_over_directions_N_per_m": 1.5, "outer_atoms_move_out_from_slab_middle_A": {"Dy": -0.32}}, "structure": {"cell": {"a": 7.309, "b": 7.099, "c": 5.57}, "sites": [["Dy", "4c", 0.0294, 0.25, 0.1452], ["Pd", "8d", 0.1828, 0.0516, 0.5886], ["Ga", "4c", 0.3834, 0.25, 0.857]], "relaxed_in": "r²SCAN", "starting_structure": "a calculated one from the Materials Project", "slab": {"atoms": 32, "thickness_A": 14.6, "surface_cell": {"a": 5.57, "b": 7.1, "gamma": 90.0}}}, "ground_state": {"method": "r²SCAN", "program": "our DFT code", "energy_above_hull_meV_per_atom": 0, "magnetic_order_without_4f_moments": "none"}, "run_times": {"this_property": ["The learned potential PET-OMat, first guess at the structure, which DFT may not use (16 atoms): 9 s on 4 vCPUs (AMD EPYC).", "The learned potential PET-OMat, screening and relaxations of candidate slabs, 3 runs (at most 112 atoms): from 64 s (1 face) to 2.9 min (12 faces) on 16 vCPUs, summing to 5.2 min.", "Our DFT code, r²SCAN relaxation in a fixed cell, 4 runs (cell with vacuum): from 47 s (32 atoms, 42 k-points, 4 steps) to 2.3 min (48 atoms, 24 k-points, 5 steps) on 16 vCPUs (Intel Xeon), summing to 5.8 min.", "Our DFT code, r²SCAN single point, 7 runs: from 21 s (16 atoms, 768 k-points) to 2.1 min (48 atoms, 48 k-points, cell with vacuum) on 16 vCPUs, summing to 8.2 min.", "Together these used 5.1 vCPU-hours.", "These runs were for 4 cuts of its faces together."]}}